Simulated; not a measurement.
{"formula": "Sr2InNbO6", "space_group": "P2_1/c", "property": "doping limits", "method": {"name": "r²SCAN supercells of the charged native defects, at one k-point, relaxed in VASP, given their energies by single points in our DFT code, corrected for their size, and set against HSE06's band edges", "program": "VASP 6.6.1 for the supercells' structures, with our DFT code for their energies, our DFT code for the band edges and the permittivity, and pydefect 0.10.1 for the correction", "known_error": "Where two crystals' limits differed by 0.75 eV or more, the one with the lower value had reached the higher measured carrier density in 26 of 26 p-type pairs, mostly against three oxides, and 36 of 47 n-type ones, and in wide gaps the limits can be too hopeful by 0.7 eV or more. Those tests had VASP's energies for the supercells, and not our DFT code's. The cells weren't relaxed again in our DFT code, which would usually change the energies only slightly."}, "notes": ["The limits are from vacancies of Sr, In, Nb and O; interstitial Sr, In, Nb and O; the antisites O on Sr, O on Nb, O on In, Sr on O, Nb on O, Nb on Sr, Nb on In, In on O, In on Sr, Sr on Nb, Sr on In and In on Nb. Net charges are in brackets, with any spin. With its electrons paired, each is taken at its usual charges, or, if it has none, at growing charges of both signs, up to one that is too great for it, and beyond 4 only as far as its ions' full charges lead. Unpaired electrons are tried where one of those states has a level for them. A listed state needn't be the defect's stable one anywhere in the gap, and at a high charge may include carriers that the host traps beside it. The supercell has 80 atoms, and its images lie 11.5 Å apart. There, at one mean-value k-point, away from Γ, VASP relaxed 182 defect structures with PBEsol, and then, with r²SCAN, each defect's best at each charge that it held. A relaxation stops, often at its first step in the second functional, once it is predicted to gain under 4 meV more in the first or 8 meV in the second, and that gain is counted. One that runs out of steps may have up to 50 meV left. The size correction (after Kumagai and Oba) uses a static permittivity of 23 to 26 by axis.", "A limit is the Fermi level at which the first of these native defects costs nothing, and says nothing of whether a dopant dissolves or is shallow.", "Aligned by the mean electrostatic potential, HSE06's valence-band top lies 0.75 eV below r²SCAN's, and its conduction-band bottom 0.35 eV above r²SCAN's, whose gap is 4.18 eV with the supercell's settings. HSE06 can make a gap this wide too narrow, and both limits too hopeful. In our tests the limits were up to 0.7 eV too hopeful in main-group oxides and nitrides, and the gaps fell shortest in salts, while those of titanates and a tantalate were about right. The chemical potentials are bounded by the crystal's competing phases, calculated in our DFT code with r²SCAN at 0 K, and by O₂ at 1000 K and 1 bar, with free energies from CODATA and the NIST-JANAF tables. Any lower form of its own formula is ignored.", "The remaining notes are on the crystal's structure and ground state.", "In a wide-gap oxide of Ti, V, Nb, Ta, Mo or W, the gap in r²SCAN is typically 0 to 15% below the measured edge of absorption, by our tests."], "caution": "The crystal's structure or ground state is in some doubt; see the notes after the results.", "structure": {"cell": {"a": 5.734, "b": 5.769, "c": 9.947, "beta": 125.29}, "sites": [["Sr", "4e", 0.2435, 0.0303, 0.7496], ["In", "2a", 0, 0, 0], ["Nb", "2d", 0.5, 0, 0.5], ["O", "4e", 0.1909, 0.206, 0.4646], ["O", "4e", 0.2579, 0.7257, 0.4623], ["O", "4e", 0.33, 0.0162, 0.2605]], "relaxed_in": "r²SCAN", "starting_structure": "a measured one from the Crystallography Open Database"}, "values": {"host_band_gap_eV": 5.28, "p_type_limit_above_valence_band_eV": 1.86, "n_type_limit_below_conduction_band_eV": 1.09, "growth_for_these_limits": "the best for each doping"}, "ground_state": {"method": "r²SCAN", "program": "our DFT code", "energy_above_hull_meV_per_atom": 0, "magnetic_order": "none"}, "notes_on_the_results": {"notes": ["The formation energies and limits are from single points in our DFT code with r²SCAN, at the same k-point, on the structures that VASP relaxed in that functional. The elements' energies are our DFT code's too, as the chemical potentials are. The structures, the spins and the orbitals that decide which states count are VASP's. So are r²SCAN's own gap and band edges above.", "p-type limit: 1.86 eV, counted from the valence-band top into the gap. With the Fermi level there, Nb on In (2+) costs nothing. This is in the growth that favours p-type doping most, with chemical potentials, counted from the elements at 0 K, of −4.85 eV for Sr, −3.22 eV for In, −9.47 eV for Nb and −1.10 eV for O, in equilibrium with O₂ gas at 1000 K and 1 bar, solid SrIn₂O₄ from the Materials Project and solid SrO from the Materials Project.", "In that growth, with the Fermi level at the valence-band top, the formation energies, in the order in which the donors would pin it, are −3.71 eV for Nb on In (2+), −2.39 eV for the O vacancy (2+), an uncertain amount for In on O (5+), an uncertain amount for Nb on O (7+), −1.50 eV for Nb on Sr (3+), an uncertain amount for Nb on O (6+, spin 1/2), −0.98 eV for Sr on O (4+), −0.28 eV for In on O (4+, spin 1/2), 0.66 eV for interstitial Nb (4+, spin 1/2), 0.20 eV for In on Sr (+), an uncertain amount for Nb on O (5+), 1.22 eV for In on O (3+), 1.24 eV for interstitial Sr (3+, spin 1/2), 0.45 eV for Nb on In (+, spin 1/2), 2.11 eV for Sr on O (3+, spin 1/2), 0.84 eV for the O vacancy (+, spin 1/2), 2.12 eV for Nb on Sr (2+, spin 1/2), 4.26 eV for Nb on O (4+, spin 1/2), 3.11 eV for interstitial In (2+, spin 1/2), 7.14 eV for Nb on O (3+), 4.94 eV for Sr on O (2+), 5.03 eV for In on O (2+, spin 1/2), 5.39 eV for O on Sr (2+), 6.42 eV for O on Nb (2+, spin 3/2), 10.05 eV for O on Nb (3+), 4.30 eV for O on Sr (+, spin 1/2), 5.28 eV for O on In (+), 10.73 eV for Nb on O (2+, spin 1/2), 7.60 eV for O on Nb (+, spin 1), 8.82 eV for In on O (+) and 14.77 eV for Nb on O (+). The energy of interstitial In (+) isn't given, since its structure may not be the lowest. The energy of interstitial Sr (2+) isn't given, since its structure may not be the lowest. The energy of interstitial In (3+) isn't given, since its structure may not be the lowest. The energy of interstitial Nb (5+) isn't given, since its structure may not be the lowest. Where an amount is called uncertain, the potentials at the distant atoms, on which its correction for the supercell's size is aligned, disagree among themselves. Where a defect costs more at a greater charge, by these energies it never takes that charge with the Fermi level in the gap. Nb on In (2+) has 6 O at 2.03 Å, where In had 6 O at 2.16 Å.", "n-type limit: 1.09 eV, counted from the conduction-band bottom into the gap. With the Fermi level there, the In vacancy (3−) costs nothing. This is in the growth that favours n-type doping most, with chemical potentials, counted from the elements at 0 K, of −2.68 eV for Sr, 0.00 eV for In, −3.13 eV for Nb and −3.42 eV for O, in equilibrium with elemental In, solid Sr₄Nb₂O₉ from the Materials Project and solid Sr₅Nb₄O₁₅ from the Materials Project.", "In that growth, with the Fermi level at the conduction-band bottom, the formation energies, in the order in which the acceptors would pin it, are −3.28 eV for the In vacancy (3−), −1.09 eV for Sr on In (−), −1.91 eV for In on Nb (2−), −1.34 eV for the Sr vacancy (2−), −3.09 eV for O on In (5−), −1.85 eV for the Nb vacancy (5−), −0.86 eV for Sr on Nb (3−), −1.00 eV for O on Sr (4−), −0.63 eV for O on In (4−, spin 1/2), 1.19 eV for the Nb vacancy (4−, spin 1/2), 1.08 eV for O on Sr (3−, spin 1/2), 1.19 eV for O on In (3−), 3.57 eV for O on Nb (5−), 0.71 eV for In on Sr (−), 1.79 eV for the In vacancy (2−, spin 1/2), 2.54 eV for Sr on Nb (2−, spin 1/2), 5.33 eV for O on Nb (4−, spin 1/2), 3.30 eV for O on Sr (2−), 2.00 eV for In on Nb (−, spin 1/2), 6.86 eV for In on O (3−), 4.65 eV for O on In (2−, spin 1/2), 2.38 eV for interstitial O (−, spin 1/2), 7.67 eV for O on Nb (3−), 9.30 eV for Nb on O (3−), 7.09 eV for In on O (2−, spin 1/2), 10.46 eV for O on Nb (2−, spin 1/2), 7.50 eV for In on O (−), 8.08 eV for O on Sr (−, spin 1/2), 8.26 eV for O on In (−), 9.45 eV for Nb on O (−) and 14.10 eV for O on Nb (−). The energy of interstitial O (2−) isn't given, since its structure may not be the lowest. For O on Nb (7−) and Sr on O (2−) there is only a rough estimate from PBEsol, by which each would pin the Fermi level later. Around the In vacancy (3−), its 6 nearest O (at first 2.16 Å away) move about 0.1 Å outwards.", "O on Sr (4+), O on Sr (3+), O on Nb (4+), O on In (3+) and O on In (2+) are left out, since each doesn't hold that charge here, and takes electrons from the valence band or from distant atoms. Sr on O (4−), Sr on O (3−), Nb on O (2−), In on Nb (4−) and In on Nb (3−) are left out, since each doesn't hold that charge here, and gives electrons to the conduction band or to distant atoms. Whether a defect holds a charge was tested only in PBEsol or r²SCAN, so a state that is left out might be held with the Fermi level between r²SCAN's band edge and HSE06's. A hole or an electron in a wide orbital that is made of a band's own states is taken to move with that band's edge from r²SCAN to HSE06. The formation energies above include that change, which is 0.75 eV for interstitial Sr (3+, spin 1/2), 1.51 eV for O on Sr (2+), 3.01 eV for O on Nb (3+), 0.75 eV for the In vacancy (2−, spin 1/2), 0.75 eV for O on Sr (−, spin 1/2) and 0.35 eV for In on O (2−, spin 1/2).", "The remaining notes are on the crystal's structure and ground state.", "Learned potentials relaxed some other structures of this formula and put them higher, and DFT didn't calculate them, so one may still be lower."]}, "run_times": {"this_property": ["Our DFT code, r²SCAN single point, 69 runs: from 15 s (20 atoms, 36 k-points) to 4.7 min (80 atoms, 1 k-point, spin-polarised, charged cell) on 4 vCPUs, summing to 88 min.", "Our DFT code, HSE06 single point with band energies (20 atoms, 24 k-points, bands at 5 k-points): 77 s on 16 vCPUs (AMD EPYC).", "Our DFT code, r²SCAN single point with band energies (20 atoms, 64 k-points, bands at 4 k-points): 15 s on 4 vCPUs (AMD EPYC).", "Our DFT code, r²SCAN DFPT Γ-point phonons, permittivity and Born charges with their ground state (20 atoms, 36 k-points, further k-points of its own for the field's response): 1.8 min on 16 vCPUs (Intel Xeon).", "pydefect, finite-size charge corrections, 251 runs: 2 to 4 s each on 4 vCPUs, summing to 11 min.", "Its runs, timed or not, include those on the perfect crystal, and any on an element, but not those behind its hull of competing phases."]}}